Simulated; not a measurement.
{"formula": "C8H20Cl4CuN2O4", "space_group": "P2_1/c", "property": "relaxed structure and formation energy", "method": {"name": "r²SCAN+rVV10", "program": "dft", "known_error": "On molecular and organic crystals with hydrogen in our tests, none with a Hubbard U, it put 14 formation energies 0.1 eV per atom below their measured enthalpies, and made volumes 5% too small, on average. Its competing phases and elements may have used any of our builds. Put on one zero, their energies agreed within 0.13 meV per atom in nine of ten, but about one magnetic run in fifty ended in another state."}, "notes": ["The hull is built from a list of measured and predicted phases of these elements, in the same method. Most of those were relaxed by a learned potential and then loosely by DFT, which in a few left the potential's cell as it was.", "In our tests the cohesive energies of 22 transition metals missed by 0.4 eV per atom on average, and a compound carries its elements' errors in proportion.", "The formation energy leaves out zero-point energy, which matters with so much hydrogen, and in our tests those of compounds rich in N–H bonds lay 0.06 to 0.19 eV per atom below their measured enthalpies.", "An organic compound can lie far above the hull and still keep, since its bonds change only over high barriers.", "The groups are judged by their atoms' distances, and leave out bonds to metals.", "A label such as H1 counts that element's sites, in the structure's order.", "The formation energy is relative to N₂ molecules, H₂ molecules, fcc Cu, graphite, O₂ molecules and Cl₂ molecules.", "Our list of phases has no other structure of this formula, so none was compared.", "r²SCAN binds monovalent Cu in halides too weakly against divalent Cu and the metal, by 0.3 to 0.5 eV for each Cu atom in our tests against measurement. So it makes the real CuCl, CuBr and CuI unstable, and halides with less Cu too stable.", "Without a U, the gap in r²SCAN+rVV10 of a compound with moments on an open d shell can be several times too narrow.", "r²SCAN+rVV10 can choose the wrong magnetic order, or give one to a crystal that really has none."], "caution": "Some of these results are doubtful; see the notes after them.", "values": {"formation_energy_eV_per_atom": -0.556, "energy_above_hull_meV_per_atom": 95, "cohesive_energy_eV_per_atom": 4.11, "band_gap_eV": 1.1, "gap_is_direct": false, "least_direct_gap_eV": 1.56, "density_g_per_cm3": 1.75, "volume_Å3_per_atom": 10.04, "magnetic_order": "ferromagnetic", "kind_of_order_is_decided_in_this_method": false, "net_moment_μB_per_formula_unit": 1.0, "covalent_groups_of_non_metals_per_formula_unit": {"C4H10NO2": 2}, "dimensions_of_bonding": 2, "is_polar": false, "nearest_neighbours_Å": {"H–O": 1.02, "N–H": 1.03, "H–C": 1.09, "C–O": 1.23, "H–Cl": 2.14, "Cu–Cl": 2.29}, "neighbours": {"N": "3 H (2 at 1.03 and 1 at 1.04 Å) and 1 C at 1.48 Å", "H1": "1 N at 1.03 Å, facing 1 Cl at 2.49 Å (N–H···Cl 130°)", "H2 and H3": "1 N at 1.03 to 1.04 Å, facing 1 Cl at 2.14 to 2.24 Å (N–H···Cl 169 to 171°)", "H4, H5, H6, H7, H8 and H9": "1 C at 1.09 to 1.10 Å", "H10": "1 O at 1.02 Å, facing 1 O at 1.56 Å (O–H···O 177°)", "Cu": "6 Cl (2 at 2.29, 2 at 2.30 and 2 at 2.87 Å) [CuCl₆ octahedron, uneven bonds, angles 84 to 96°]", "C1": "2 H at 1.09 Å (109° apart), 1 N at 1.48 Å and 1 C at 1.51 Å (N–C–C 110°)", "C2 and C3": "2 H at 1.09 to 1.10 Å (106° apart) and 2 C at 1.50 to 1.52 Å (C–C–C 111 to 113°)", "C4": "2 O at 1.23 and 1.32 Å (123° apart) and 1 C at 1.50 Å", "O1": "1 C at 1.23 Å", "O2": "1 H at 1.02 Å and 1 C at 1.32 Å", "Cl1": "1 H at 2.24 Å (bonded to another atom) and 2 Cu at 2.29 and 2.87 Å (Cu–Cl–Cu 166°)", "Cl2": "1 H at 2.14 Å (bonded to another atom) and 1 Cu at 2.30 Å"}, "lowest_mixture_of_other_formulas": [{"formula": "(H3O)Cl·2H2O", "space_group": "Cc", "share_of_atoms": 0.376, "formation_energy_eV_per_atom": -1.036, "structure_is_from": "the Materials Project"}, {"formula": "NH4Cl", "space_group": "P-43m", "share_of_atoms": 0.308, "formation_energy_eV_per_atom": -0.706, "structure_is_from": "the Materials Project"}, {"formula": "C", "share_of_atoms": 0.188}, {"formula": "CH4", "space_group": "I-43m", "share_of_atoms": 0.086, "formation_energy_eV_per_atom": -0.258, "structure_is_from": "the Materials Project"}, {"formula": "Cu3Cl4", "space_group": "I-42m", "share_of_atoms": 0.03, "formation_energy_eV_per_atom": -0.725, "structure_is_from": "OQMD"}, {"formula": "Cu", "share_of_atoms": 0.013}], "energy_above_that_mixture_meV_per_atom": 95}, "structure": {"cell": {"a": 14.91, "b": 7.002, "c": 7.5, "beta": 89.51}, "sites": [["N", "4e", 0.1417, 0.0232, 0.4774], ["H", "4e", 0.1078, 0.504, 0.8614], ["H", "4e", 0.1085, 0.5487, 0.0788], ["H", "4e", 0.1376, 0.1688, 0.502], ["H", "4e", 0.2363, 0.6914, 0.9372], ["H", "4e", 0.2648, 0.0341, 0.344], ["H", "4e", 0.2514, 0.5457, 0.2453], ["H", "4e", 0.2887, 0.1669, 0.6469], ["H", "4e", 0.3814, 0.7216, 0.0976], ["H", "4e", 0.4207, -0.0047, 0.5119], ["H", "4e", 0.4525, 0.0729, 0.0998], ["Cu", "2a", 0, 0, 0], ["C", "4e", 0.2368, 0.5376, 0.9611], ["C", "4e", 0.2871, 0.0118, 0.6295], ["C", "4e", 0.3818, 0.5669, 0.1221], ["C", "4e", 0.4328, 0.5361, 0.2907], ["O", "4e", 0.3992, 0.0365, 0.9248], ["O", "4e", 0.4837, 0.0975, 0.2174], ["Cl", "4e", 0.0198, 0.7107, 0.2686], ["Cl", "4e", 0.1528, 0.0288, 0.0286]], "relaxed_in": "r²SCAN+rVV10", "before_relaxation": {"source": "a measured one from the Crystallography Open Database", "space_group": "P2_1/c", "cell": {"a": 15.196, "b": 7.237, "c": 7.502, "beta": 91.48}, "sites": [["N", "4e", 0.1375, 0.0214, 0.4951], ["H", "4e", 0.1061, 0.5086, 0.8976], ["H", "4e", 0.1155, 0.5354, 0.0892], ["H", "4e", 0.1353, 0.1432, 0.5113], ["H", "4e", 0.2311, 0.6677, 0.9518], ["H", "4e", 0.2531, 0.0267, 0.3717], ["H", "4e", 0.2584, 0.5526, 0.2372], ["H", "4e", 0.2815, 0.1403, 0.656], ["H", "4e", 0.3781, 0.6773, 0.0882], ["H", "4e", 0.4032, 0.0229, 0.5294], ["H", "4e", 0.4625, 0.0585, 0.1301], ["Cu", "2a", 0, 0, 0], ["C", "4e", 0.2291, 0.5357, 0.974], ["C", "4e", 0.2837, 0.0081, 0.6352], ["C", "4e", 0.3765, 0.5483, 0.1233], ["C", "4e", 0.4307, 0.5259, 0.2885], ["O", "4e", 0.3997, 0.0334, 0.9258], ["O", "4e", 0.4884, 0.0714, 0.2266], ["Cl", "4e", 0.019, 0.7117, 0.2776], ["Cl", "4e", 0.1489, 0.0335, 0.0298]]}}, "measured": ["Measured at an unlisted temperature: a = 15.196 Å, b = 7.237 Å, c = 7.502 Å and β = 91.48° (Acta Crystallographica E, 2004; COD 2203538). The relaxed volume is 5.1% smaller. In the measured cell, the relaxed fractional coordinates put every atom but H within 0.22 Å of its measured place, and every H within 0.36 Å. A measured place of H is often rough, above all where it was found with X-rays, which hardly see H and put it too near the atom that it is bonded to."], "notes_on_the_results": {"notes": ["DFT reaches this structure both by itself and after a learned potential has taken the relaxation's first steps. No distortion of lower symmetry was looked for, except any that an order of spins or orbitals brings, so the crystal may be unstable against one.", "Its volume ends 5% smaller than in the measured structure from which it began. The calculation leaves out thermal and zero-point expansion.", "Through its 6 Cl, Cu shares corners with 4 Cu (Cu–Cl–Cu 166°). That count leaves out N, C and O.", "The strongest bonds, judged by their lengths, form layers and separate C₄H₁₀O₂N groups, and the shortest contact between those is H–O at 1.56 Å. That joins two of one kind of part, and not parts of different kinds. Between atoms other than H it is O–O at 2.58 Å.", "The magnetic order is undecided, since the lowest states are too close to rank with confidence.", "The band gap runs from the top of the valence bands at the zone-boundary point k = (0.5, 0, 0) in the majority spin to the bottom of the conduction bands at the zone-boundary point k = (0, 0, 0.5) in the other. The least direct gap within one spin lies at a point near k = (0.25, 0.04, 0.37). Here k is in the reciprocal axes of the conventional cell."]}, "run_times": {"relaxation_and_ground_state": ["The learned potential PET-MAD, first guess at the structure, which DFT may not use (78 atoms): 57 s on 4 vCPUs (AMD EPYC).", "r²SCAN+rVV10 single point, 14 runs: from 10 s (78 atoms, 18 k-points, spin-polarised, light settings) to 80 s (156 atoms, 9 k-points, spin-polarised, light settings) on 16 vCPUs, summing to 6.5 min.", "r²SCAN+rVV10 relaxation, 6 runs (spin-polarised): from 38 s (78 atoms, 8 k-points, 10 steps) to 1.8 min (78 atoms, 18 k-points, 11 steps) on 16 vCPUs, summing to 7.5 min.", "r²SCAN+rVV10 single point with band energies, 2 runs (78 atoms, 48 k-points, spin-polarised): 85 s (bands at 27 k-points) and 90 s (bands at 22 k-points) on 16 vCPUs (Intel Xeon).", "Together these used 4.6 vCPU-hours."]}}